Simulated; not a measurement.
{"formula": "Pb6O(BO3)3F", "space_group": "Pbcm", "property": "band gap", "method": {"name": "HSE06, without phonons or spin–orbit coupling, but for the values that name the coupling", "program": "dft", "known_error": "In our tests on ten halides of Tl or Pb, HSE06 without spin–orbit coupling missed the measured gap by 0.3 eV on average, either way."}, "notes": ["The change that spin–orbit coupling makes to the gap is from HSE06 made self-consistent with it.", "HSE06's band edges weren't searched for again with the coupling, so its gap with that may really be narrower.", "In our tests on five halides of Tl or Pb, HSE06's gap with the coupling was 0.4 to 1.0 eV narrower than the measured one."], "caution": "The crystal's structure or ground state is in some doubt; see the notes after the results.", "structure": {"cell": {"a": 6.888, "b": 17.216, "c": 11.132}, "sites": [["Pb", "4d", 0.0702, 0.0297, 0.25], ["Pb", "4d", 0.4151, 0.4366, 0.25], ["Pb", "8e", 0.0103, 0.1645, 0.5894], ["Pb", "8e", 0.4678, 0.6551, 0.0624], ["B", "4d", 0.3069, 0.2263, 0.25], ["B", "8e", 0.2779, 0.0053, 0.5032], ["O", "4d", 0.085, 0.4107, 0.25], ["O", "4d", 0.4065, 0.1537, 0.25], ["O", "8e", 0.2302, 0.5349, 0.5984], ["O", "8e", 0.2785, 0.0859, 0.5066], ["O", "8e", 0.2716, 0.2421, 0.6402], ["O", "8e", 0.3279, 0.5333, 0.1081], ["F", "4d", 0.1568, 0.7725, 0.25]], "relaxed_in": "r²SCAN", "starting_structure": "a calculated one from the Materials Project"}, "values": {"band_gap_eV": 3.85, "gap_type": "direct", "valence_top_at": "Γ", "conduction_bottom_at": "Γ", "least_direct_gap_eV": 3.85, "band_gap_with_spin_orbit_eV": 3.67, "least_direct_gap_with_spin_orbit_eV": 3.67}, "ground_state": {"method": "r²SCAN", "program": "dft", "energy_above_hull_meV_per_atom": 2, "band_gap_eV": 3.3, "band_gap_with_spin_orbit_eV": 3.11, "magnetic_order": "none"}, "notes_on_the_results": {"notes": ["The remaining notes are on the crystal's structure and ground state.", "The ground state's band edges weren't searched for again with spin–orbit coupling, so its gap with that may be too wide."]}, "run_times": {"this_property": ["HSE06 single point with band energies (80 atoms, 4 k-points, bands at 6 k-points): 52 s on 32 vCPUs (AMD EPYC).", "HSE06 single point (80 atoms, 4 k-points): 42 s on 32 vCPUs (Intel Xeon).", "HSE06+SOC single point (80 atoms, 4 k-points): 7.8 min on 32 vCPUs (Intel Xeon).", "Together these used 5.0 vCPU-hours."]}}